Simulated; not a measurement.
{"formula": "Eu2SI", "space_group": "R-3m", "property": "band gap", "method": {"name": "HSE06, without phonons or spin–orbit coupling", "program": "dft", "known_error": "In our tests HSE06 left no gap in two magnets that are measured to have one of about 1 eV or more."}, "notes": ["The calculation keeps the crystal's symmetry, so it could miss a gap that needs orbitals or charges to order, or atoms to pair.", "The remaining notes are on the crystal's structure and ground state.", "r²SCAN puts Eu's filled 4f levels too high, which narrows the gap of a compound of divalent Eu or closes it, and its volume can be 5% too small."], "caution": "The crystal's structure or ground state is in some doubt; see the notes after the results.", "structure": {"cell": {"a": 4.25, "c": 22.321}, "sites": [["Eu", "6c", 0, 0, 0.2667], ["S", "3a", 0, 0, 0], ["I", "3b", 0, 0, 0.5]], "relaxed_in": "r²SCAN+rVV10", "starting_structure": "a calculated one from the Alexandria database"}, "values": {"band_gap_eV": 0.0}, "ground_state": {"method": "r²SCAN+rVV10", "program": "dft", "energy_above_hull_meV_per_atom": 16, "band_gap_eV": 0.0, "band_gap_with_spin_orbit_eV": 0.0, "magnetic_order": "antiferromagnetic", "kind_of_order_is_decided_in_this_method": false}, "notes_on_the_results": {"notes": ["The remaining notes are on the crystal's structure and ground state.", "The magnetic order is undecided, since the lowest states are too close to rank with confidence.", "r²SCAN+rVV10 can choose the wrong magnetic order in a metal."]}, "run_times": {"this_property": ["HSE06 single point with band energies (8 atoms, 100 k-points, bands at 6 k-points, spin-polarised): 91 s on 16 vCPUs (Intel Xeon).", "HSE06 single point with band energies (8 atoms, 100 k-points, bands at 6 k-points, spin-polarised): 61 s on 32 vCPUs (Intel Xeon).", "PBEsol+U single point, 2 runs (8 atoms, 16 k-points, spin-polarised): 9 to 10 s each on 4 vCPUs (Intel Xeon).", "PBEsol+U search for the lowest filling of the orbitals (8 atoms, 16 k-points, spin-polarised, light settings): 24 s on 4 vCPUs (Intel Xeon).", "Together these used 60 vCPU-minutes."]}}